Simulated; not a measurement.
{"formula": "SrV(BO3)2", "space_group": "P-1", "property": "surface energy and band edges", "of": {"face": "(1 0 -1)", "termination": "O, with half a plane of Sr at 0.27 Å and B at 1.21 Å beneath it as cut"}, "method": {"name": "r²SCAN+U (U = 1 eV on V) on a slab, with HSE06 for the band edges that are marked so", "program": "dft", "known_error": "Magnets with a gap are untested, and on ten faces of other crystals ionisation energies were on average 0.8 eV too low in r²SCAN and 0.4 eV off in HSE06, and up to 1.7 and 1.1 too low. No slab in those tests had a U."}, "notes": ["The slab was started in the crystal's magnetic order, and no other was tried at the face.", "The moments are sizes, for each element's outermost atoms, however deep those lie. Each is within a sphere whose radius is about 0.4 of its atom's shortest bond, so a change in that bond at the face changes the value by that alone.", "The cut isn't flat, but goes round some atoms.", "The cut breaks 11.0 Sr–O (2.55 to 2.57 Å) and 7.3 V–O (1.94 Å) bonds per nm², for the two new faces together.", "The slab is bare and stoichiometric. A learned potential (PET-OMat) chose its cut and starting positions, from which r²SCAN+U relaxed it, with its middle held. A reconstruction may have been missed.", "The remaining notes are on the crystal's structure and ground state.", "r²SCAN+U can choose the wrong magnetic order, or give one to a crystal that really has none.", "A U can give moments to a compound with one d electron that really has none, as it does the metal SrVO₃, and VO₂, whose ions really pair."], "caution": "Some of these results are doubtful; see the notes after them.", "values": {"surface_energy_J_per_m2": 0.76, "ionisation_energy_eV": 5.66, "electron_affinity_eV": 4.39, "ionisation_energy_hse06_eV": 6.83, "electron_affinity_hse06_eV": 3.9, "gap_at_face_eV": 1.27, "tensile_surface_stress_averaged_over_directions_N_per_m": 1.0, "outer_atoms_move_out_from_slab_middle_A": {"O": {"least": -0.65, "greatest": -0.02}}, "moment_within_spheres_of_topmost_atoms_μB": {"V": 0.79}, "their_moment_within_spheres_in_the_crystal_μB": {"V": 0.81}}, "structure": {"cell": {"a": 4.848, "b": 4.849, "c": 6.019, "alpha": 90, "beta": 112.95, "gamma": 118.79}, "sites": [["Sr", "1a", 0, 0, 0], ["V", "1g", 0, 0.5, 0.5], ["B", "2i", 0.4682, 0.2296, 0.6992], ["O", "2i", 0.218, 0.5242, 0.2837], ["O", "2i", 0.2242, 0.3028, 0.6992], ["O", "2i", 0.408, 0.9274, 0.7133]], "relaxed_in": "r²SCAN+U (U = 1 eV on V)", "starting_structure": "a calculated one from the Alexandria database", "slab": {"atoms": 100, "thickness_A": 20.4, "surface_cell": {"a": 4.85, "b": 11.23, "gamma": 90.9}}}, "ground_state": {"method": "r²SCAN+U", "program": "dft", "energy_above_hull_meV_per_atom": 47, "magnetic_order": "antiferromagnetic"}, "notes_on_the_results": {"notes": ["Relaxing moves O atoms by up to 2.4 Å, so the values are of a face that has rearranged, and may no longer end as it was cut.", "In HSE06 the crystal and the slab may have their open shells in different states, so its band edges are less sure.", "In the slab's middle, the orbitals that have a U started from the crystal's own filling. Near its faces they went on from a thinner slab's, which had started from that too. The free atoms were slightly shaken. Some or all of the outer V ions ended in another filling than the crystal's. The outer ions' other fillings weren't searched, and one may lie lower."]}, "run_times": {"this_property": ["The learned potential PET-OMat, first guess at the structure, which DFT may not use (20 atoms): 10 s on 4 vCPUs (Intel Xeon).", "The learned potential PET-OMat, screening and relaxations of candidate slabs, 4 runs: from 2.4 min (at most 96 atoms, 1 face) to 17 min (at most 200 atoms, 5 faces) on 16 vCPUs, summing to 28 min.", "r²SCAN+U relaxation in a fixed cell, 8 runs (spin-polarised): from 47 s (20 atoms, 63 k-points, 7 steps) to 11 min (100 atoms, 8 k-points, cell with vacuum, 8 steps) on 16 vCPUs (Intel Xeon), summing to 33 min.", "r²SCAN+U single point, 10 runs (spin-polarised): from 9 s (20 atoms, 60 k-points) to 3.4 min (100 atoms, 10 k-points, cell with vacuum) on 16 vCPUs (Intel Xeon), summing to 12 min.", "r²SCAN+U single point with band energies, 3 runs (spin-polarised): from 9 s (20 atoms, 45 k-points, bands at 1 k-point) to 7.1 min (100 atoms, 10 k-points, bands at 22 k-points, cell with vacuum) on 16 vCPUs (Intel Xeon), summing to 11 min.", "HSE06 single point with band energies (20 atoms, 45 k-points, bands at 7 k-points, spin-polarised): 1.7 min on 16 vCPUs (Intel Xeon).", "HSE06 single point, 2 runs (6 k-points, spin-polarised, cell with vacuum): 19 min (40 atoms) and 2.8 h (60 atoms) on 16 vCPUs (Intel Xeon).", "Together these used 73 vCPU-hours.", "These runs were for 3 cuts of its faces together."]}}